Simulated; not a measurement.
{"formula": "Cs2AgBiCl6", "space_group": "Fm-3m", "property": "the band gap in LAK, TASK, mTASK or HLE17, semilocal stand-ins for a hybrid", "method": {"name": "a meta-GGA made for gaps, starting from the crystal as relaxed in r²SCAN+rVV10", "program": "VASP 6.6.1", "settings": {"functional": "LAK"}, "run_in": "LAK", "in_general": "Each meta-GGA is self-consistent on the ground state's structure and magnetic order, without spin–orbit coupling. In our tests against measured gaps, mean errors for s–p semiconductors and wide-gap insulators were: TASK +0.1 and −0.5 eV, mTASK +0.4 and +0.5, LAK −0.2 and −2.4, HLE17 −0.3 and −1.7, and r²SCAN −0.6 and −2.5. All were low for oxides with empty d shells, and TASK averaged −0.7 in oxides and fluorides. VASP gives the levels, and our own scripts find the band edges. Any check in GPAW calls Libxc through a wrapper of our own for LAK and HLE17, and makes some of its PAW files afresh."}, "values": {"band_gap_in_LAK_in_eV": 2.5, "excess_of_the_least_direct_gap_over_the_band_gap_in_LAK_in_eV": 0.98}, "structure": {"cell": {"a": 10.719}, "sites": [["Cs", "8c", 0.25, 0.25, 0.25], ["Ag", "4a", 0, 0, 0], ["Bi", "4b", 0.5, 0.5, 0.5], ["Cl", "24e", 0.2486, 0, 0]], "relaxed_in": "r²SCAN+rVV10", "starting_structure": "a measured one from the Crystallography Open Database"}, "notes_on_the_results": {"notes": ["Band gap in LAK, by VASP, on the structure that r²SCAN+rVV10 gave: 2.50 eV, indirect, from X to L. The least direct gap is 3.48 eV, at a point near k = (0.78, 0.44, 0.22). Here k is in the reciprocal axes of the conventional cell.", "Band gap in r²SCAN+rVV10 itself, by our DFT code in the ground state: 2.13 eV, indirect, from X to L."]}, "run_times": {"this_calculation": ["VASP, LAK ground state and band-edge search (10 atoms, 3×3×3 k-mesh): 2.7 min on 16 vCPUs (Intel Xeon)."]}}